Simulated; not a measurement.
{"formula": "RbSnPSe4", "space_group": "P2_1/m", "property": "electric field gradients and quadrupole couplings", "method": {"name": "r²SCAN+rVV10", "program": "dft", "known_error": "In our tests on 74 crystals, 83 quadrupole couplings of various elements lay typically 10% from the measured ones, and within 25% four times in five, though small ones can be far off."}, "notes": ["The gradients are for atoms at rest. Vzz is the tensor's principal value of largest size. A coupling is the size of eQVzz/h, for the isotope's tabulated quadrupole moment Q (Stone, IAEA, INDC(NDS)-0833, 2021). A site's number counts its element's sites in the structure's order.", "Spin–orbit coupling is left out, which can move the gradients at and beside Sn. In our tests it moved some heavy elements' by next to nothing, and Bi's in Bi₂Se₃ by over half.", "The remaining notes are on the crystal's structure and ground state.", "The gap in r²SCAN+rVV10 is typically 20 to 30% too narrow, by our tests."], "values": {"sites": {"Rb": {"Vzz_1e21_V_per_m2": 2.72, "asymmetry": 0.79, "Vzz_axis": "at 59° to its shortest bond (to Se)", "isotope": "87Rb", "quadrupole_coupling_size_MHz": 8.77, "highest_NQR_line_MHz": 4.82}, "Sn": {"Vzz_1e21_V_per_m2": 8.41, "asymmetry": 0.17}, "P": {"Vzz_1e21_V_per_m2": 0.76, "asymmetry": 0.07}, "Se1": {"Vzz_1e21_V_per_m2": 38.8, "asymmetry": 0.42}, "Se2": {"Vzz_1e21_V_per_m2": 43.3, "asymmetry": 0.31}, "Se3": {"Vzz_1e21_V_per_m2": 41.6, "asymmetry": 0.16}}}, "structure": {"cell": {"a": 6.673, "b": 6.941, "c": 9.349, "beta": 109.44}, "sites": [["Rb", "2e", 0.2181, 0.25, 0.4288], ["Sn", "2e", 0.2642, 0.25, 0.9654], ["P", "2e", 0.6975, 0.25, 0.8125], ["Se", "2e", 0.8913, 0.25, 0.0571], ["Se", "2e", 0.9014, 0.25, 0.6704], ["Se", "4f", 0.512, 0.0041, 0.2342]], "relaxed_in": "r²SCAN+rVV10", "starting_structure": "a calculated one, made by putting other elements into a structure from the Materials Project or the Crystallography Open Database and relaxing it with the learned potential PET-OMat"}, "ground_state": {"method": "r²SCAN+rVV10", "program": "dft", "energy_above_hull_meV_per_atom": 43, "magnetic_order": "none"}, "run_times": {"this_property": ["r²SCAN+rVV10 single point with electric field gradients (14 atoms, 96 k-points): 11 s on 16 vCPUs (Intel Xeon)."]}}